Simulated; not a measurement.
{"formula": "Ti2Pd2SnGe", "space_group": "Pm", "property": "Mössbauer parameters", "of": {"nucleus": "119Sn"}, "method": {"name": "r²SCAN", "program": "dft", "known_error": "In our tests its isomer shifts missed 27 measured ones by 0.12 mm/s on average, and its splittings were typically a quarter off, and too large for tin(II)."}, "notes": ["The parameters are for atoms at rest. Velocities are for the γ ray of 23.87 keV. The splitting has the sign of eQVzz, for the excited level's tabulated quadrupole moment Q of −132 mb (Stone, IAEA, INDC(NDS)-0833, 2021). A site's number counts its element's sites in the structure's order.", "The isomer shift is against CaSnO₃ or SnO₂, from the density at the nucleus by a straight line that is fitted to the measured shifts of 27 sites. How well it ranks similar crystals hasn't been tested.", "Spin–orbit coupling is left out, which can move the gradients at and beside Sn. In our tests it moved some heavy elements' by next to nothing, and Bi's in Bi₂Se₃ by over half.", "Where the asymmetry is near 1, the signs and Vzz's axis say little.", "The remaining notes are on the crystal's structure and ground state.", "In an intermetallic compound, boride, carbide or silicide of a transition metal, the gap in r²SCAN can be too wide as well as too narrow."], "structure": {"cell": {"a": 10.472, "b": 4.273, "c": 10.484, "beta": 109.5}, "sites": [["Ti", "1a", 0, 0, 0], ["Ti", "1a", 0.2423, 0, 0.7519], ["Ti", "1a", 0.4917, 0, 0.4865], ["Ti", "1a", 0.7481, 0, 0.2466], ["Ti", "1b", 0.1191, 0.5, 0.3636], ["Ti", "1b", 0.368, 0.5, 0.1218], ["Ti", "1b", 0.627, 0.5, 0.877], ["Ti", "1b", 0.8674, 0.5, 0.6207], ["Pd", "1a", 0.2411, 0, 0.9985], ["Pd", "1a", 0.4961, 0, 0.7466], ["Pd", "1a", 0.7373, 0, 0.4885], ["Pd", "1a", 0.9967, 0, 0.2406], ["Pd", "1b", 0.1187, 0.5, 0.6292], ["Pd", "1b", 0.3677, 0.5, 0.3621], ["Pd", "1b", 0.6287, 0.5, 0.1292], ["Pd", "1b", 0.8792, 0.5, 0.8793], ["Sn", "1a", 0.4962, 0, 0.9986], ["Sn", "1a", 0.7473, 0, 0.7461], ["Sn", "1a", 0.9949, 0, 0.495], ["Sn", "1b", 0.3686, 0.5, 0.6185], ["Ge", "1a", 0.2448, 0, 0.2452], ["Ge", "1b", 0.1217, 0.5, 0.8743], ["Ge", "1b", 0.6186, 0.5, 0.3699], ["Ge", "1b", 0.8725, 0.5, 0.1224]], "relaxed_in": "r²SCAN", "starting_structure": "a calculated one from the Open Quantum Materials Database"}, "values": {"sites": {"Sn1": {"isomer_shift_mm_per_s": 1.55, "quadrupole_splitting_mm_per_s": -0.06, "Vzz_1e21_V_per_m2": 0.66, "asymmetry": 0.67, "Vzz_axis": "along b"}, "Sn2": {"isomer_shift_mm_per_s": 1.56, "quadrupole_splitting_mm_per_s": -0.18, "Vzz_1e21_V_per_m2": 1.95, "asymmetry": 0.88, "Vzz_axis": "at 64° to its shortest bond (to Pd)"}, "Sn3": {"isomer_shift_mm_per_s": 1.56, "quadrupole_splitting_mm_per_s": -0.14, "Vzz_1e21_V_per_m2": 1.62, "asymmetry": 0.6, "Vzz_axis": "at 84° to its shortest bond (to Pd)"}, "Sn4": {"isomer_shift_mm_per_s": 1.55, "quadrupole_splitting_mm_per_s": 0.1, "Vzz_1e21_V_per_m2": -1.11, "asymmetry": 0.74, "Vzz_axis": "along b"}}, "mean_isomer_shift_mm_per_s": 1.56}, "ground_state": {"method": "r²SCAN", "program": "dft", "energy_above_hull_meV_per_atom": 47, "magnetic_order": "none"}, "notes_on_the_results": {"notes": ["By Löwdin's projections, Sn2's valence shell holds 1.41 s and 3.24 p electrons, of which the p orbital along the axis of Vzz holds 1.07 electrons, and the two across it 1.08 each on average; Sn3's valence shell holds 1.41 s and 3.24 p electrons, of which the p orbital along the axis of Vzz holds 1.07 electrons, and the two across it 1.08 each on average; Sn4's valence shell holds 1.41 s and 3.23 p electrons, of which the p orbital along the axis of Vzz holds 1.08 electrons, and the two across it 1.08 each on average. These counts move charge from anions to cations, so they compare only between sites with like neighbours, and to about 0.03 electron. In our tests an imbalance of under 0.2 electron followed the gradient poorly. In a few test crystals an s electron was worth about +3.6 mm/s of shift, and a p electron −0.4."]}, "run_times": {"this_property": ["r²SCAN single point with electric field gradients (24 atoms, 84 k-points): 42 s on 16 vCPUs (AMD EPYC).", "r²SCAN single point (24 atoms, 84 k-points): 39 s on 16 vCPUs (AMD EPYC).", "Together these used 22 vCPU-minutes."]}}